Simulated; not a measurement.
{"formula": "C6H9O9P3", "space_group": "P-1", "property": "relaxed structure and formation energy", "method": {"name": "r²SCAN+rVV10", "program": "dft", "known_error": "On molecular and organic crystals with hydrogen in our tests, none with a Hubbard U, it put 14 formation energies 0.1 eV per atom below their measured enthalpies, and made volumes 5% too small, on average. Its competing phases and elements may have used any of our builds. Put on one zero, their energies agreed within 0.13 meV per atom in nine of ten, but about one magnetic run in fifty ended in another state."}, "notes": ["The hull is built from a list of measured and predicted phases of these elements, in the same method. Most of those were relaxed by a learned potential and then loosely by DFT, which in a few left the potential's cell as it was.", "The formation energy leaves out zero-point energy, which matters with so much hydrogen.", "The cohesive energy is relative to free atoms, and not to free molecules.", "An organic compound can lie far above the hull and still keep, since its bonds change only over high barriers.", "The groups are judged by their atoms' distances, and leave out bonds to metals.", "A label such as C1 counts that element's sites, in the structure's order.", "The formation energy is relative to graphite, H₂ molecules, black P (measured enthalpies usually start from red P or else from white P, which lies higher) and O₂ molecules.", "Our list of phases has no other structure of this formula, so none was compared.", "In a crystal of molecules, the gap in r²SCAN+rVV10 was typically 35 to 45% narrower than by G₀W₀ in our tests."], "values": {"formation_energy_eV_per_atom": -1.053, "energy_above_hull_meV_per_atom": 86, "cohesive_energy_eV_per_atom": 4.89, "band_gap_eV": 4.2, "gap_is_direct": false, "least_direct_gap_eV": 4.21, "density_g_per_cm3": 1.97, "volume_Å3_per_atom": 9.95, "magnetic_order": "none", "covalent_groups_of_non_metals_per_formula_unit": {"C6H9O9P3": 1}, "dimensions_of_bonding": 0, "is_polar": false, "nearest_neighbours_Å": {"H–O": 1.0, "C–H": 1.08, "C–C": 1.39, "P–O": 1.5}, "neighbours": {"C1, C4 and C5": "2 C at 1.39 to 1.40 Å (120° apart) and 1 P at 1.79 Å", "C2, C3 and C6": "1 H at 1.08 Å and 2 C at 1.39 to 1.40 Å (C–C–C 120°)", "H1, H3, H4, H6, H7 and H9": "1 O at 1.00 to 1.02 Å, facing 1 O at 1.51 to 1.59 Å (O–H···O 167 to 177°)", "H2, H5 and H8": "1 C at 1.08 Å", "P1, P2 and P3": "3 O at 1.50 to 1.56 Å and 1 C at 1.79 Å", "O1, O3, O4, O7, O8 and O9": "1 H at 1.00 to 1.02 Å and 1 P at 1.54 to 1.56 Å", "O2, O5 and O6": "1 P at 1.50 to 1.51 Å"}, "lowest_mixture_of_other_formulas": [{"formula": "CH5PO3", "space_group": "P2_1/c", "share_of_atoms": 0.556, "formation_energy_eV_per_atom": -1.091, "structure_is_from": "the Materials Project"}, {"formula": "HPO3", "space_group": "Pbcm", "share_of_atoms": 0.278, "formation_energy_eV_per_atom": -1.918, "structure_is_from": "our own calculations"}, {"formula": "C", "share_of_atoms": 0.167}], "energy_above_that_mixture_meV_per_atom": 86}, "measured": ["Measured at 120 K: a = 7.631 Å, b = 9.367 Å, c = 9.537 Å, α = 110.35°, β = 102.06° and γ = 109.89° (Hix et al., Crystal Growth & Design, 2007; COD 4504100). The relaxed volume is 3.7% smaller. In the measured cell, the relaxed fractional coordinates put every atom but H within 0.15 Å of its measured place, and every H within 0.26 Å. A measured place of H is often rough, above all where it was found with X-rays, which hardly see H and put it too near the atom that it is bonded to.", "Measured: volume 10.34 Å³/atom (120 K, diffraction)."], "structure": {"cell": {"a": 7.498, "b": 9.263, "c": 9.553, "alpha": 109.53, "beta": 103.07, "gamma": 110.92}, "sites": [["C", "2i", 0.1685, 0.3933, 0.3513], ["C", "2i", 0.1799, 0.3176, 0.4553], ["C", "2i", 0.2403, 0.5718, 0.414], ["C", "2i", 0.2579, 0.4198, 0.6213], ["C", "2i", 0.3226, 0.6753, 0.581], ["C", "2i", 0.3268, 0.5984, 0.6836], ["H", "2i", 0.0756, 0.375, -0.02], ["H", "2i", 0.1245, 0.1786, 0.4057], ["H", "2i", 0.1861, 0.0917, 0.0179], ["H", "2i", 0.192, 0.0577, 0.6239], ["H", "2i", 0.2307, 0.6295, 0.3325], ["H", "2i", 0.322, 0.9441, 0.8623], ["H", "2i", 0.3195, -0.0141, 0.4112], ["H", "2i", 0.3844, 0.6774, 0.8127], ["H", "2i", 0.3979, 0.5641, 0.0707], ["P", "2i", 0.0587, 0.2536, 0.1389], ["P", "2i", 0.2809, 0.3315, 0.761], ["P", "2i", 0.4298, 0.9067, 0.6627], ["O", "2i", 0.0032, 0.3575, 0.054], ["O", "2i", 0.1262, 0.9106, 0.8986], ["O", "2i", 0.129, 0.1337, 0.6683], ["O", "2i", 0.2304, 0.217, 0.0947], ["O", "2i", 0.2358, 0.425, 0.8989], ["O", "2i", 0.2965, 0.9492, 0.5564], ["O", "2i", 0.3413, 0.0169, 0.3226], ["O", "2i", 0.4531, 0.9792, 0.8406], ["O", "2i", 0.4958, 0.6493, 0.1866]], "relaxed_in": "r²SCAN+rVV10", "before_relaxation": {"source": "a measured one from the Crystallography Open Database", "space_group": "P-1", "cell": {"a": 7.631, "b": 9.367, "c": 9.537, "alpha": 110.35, "beta": 102.06, "gamma": 109.89}, "sites": [["C", "2i", 0.162, 0.3895, 0.3503], ["C", "2i", 0.1759, 0.3175, 0.4561], ["C", "2i", 0.234, 0.5663, 0.4125], ["C", "2i", 0.2592, 0.4205, 0.622], ["C", "2i", 0.3205, 0.6706, 0.5789], ["C", "2i", 0.331, 0.5968, 0.6831], ["H", "2i", 0.086, 0.3765, 0.0061], ["H", "2i", 0.1283, 0.1976, 0.4144], ["H", "2i", 0.1738, 0.105, 0.0346], ["H", "2i", 0.2017, 0.0856, 0.638], ["H", "2i", 0.2241, 0.6157, 0.3412], ["H", "2i", 0.335, 0.9434, 0.8429], ["H", "2i", 0.3495, 0.0036, 0.4076], ["H", "2i", 0.3873, 0.6671, 0.7962], ["H", "2i", 0.4305, 0.5789, 0.0958], ["P", "2i", 0.0557, 0.2519, 0.1386], ["P", "2i", 0.2854, 0.3342, 0.7616], ["P", "2i", 0.4246, 0.8983, 0.6576], ["O", "2i", 0.0074, 0.3562, 0.0544], ["O", "2i", 0.1262, 0.9046, 0.8986], ["O", "2i", 0.1391, 0.1408, 0.6697], ["O", "2i", 0.222, 0.2101, 0.0946], ["O", "2i", 0.2442, 0.4279, 0.9027], ["O", "2i", 0.2951, 0.9422, 0.5546], ["O", "2i", 0.3564, 0.034, 0.335], ["O", "2i", 0.4488, 0.9723, 0.8364], ["O", "2i", 0.4982, 0.6506, 0.1927]]}}, "notes_on_the_results": {"notes": ["DFT reaches this structure both by itself and after a learned potential has taken the relaxation's first steps. No distortion of lower symmetry was looked for, except any that an order of spins or orbitals brings, so the crystal may be unstable against one.", "The strongest bonds, judged by their lengths, form separate C₆H₉P₃O₉ groups, and the shortest contact between those is H–O at 1.51 Å. Between atoms other than H it is O–O at 2.53 Å.", "The relaxed crystal is itself among the listed phases, and the Materials Project or the COD lists a sample in its space group.", "No moments survive from a start with parallel spins.", "The band gap is indirect, from Γ to the zone-boundary point k = (0, 0.5, 0). The least direct gap lies at the zone-boundary point k = (0, 0.5, 0). Here k is in the reciprocal axes of the conventional cell."]}, "run_times": {"relaxation_and_ground_state": ["The learned potential PET-MAD, first guess at the structure, which DFT may not use (54 atoms): 28 s on 4 vCPUs (Intel Xeon).", "r²SCAN+rVV10 single point, 2 runs (54 atoms, 3×3×3 k-mesh, spin-polarised): 15 to 16 s each on 16 vCPUs (AMD EPYC).", "r²SCAN+rVV10 relaxation, 4 runs (54 atoms): from 17 s (12 k-points, 7 steps) to 29 s (3×3×3 k-mesh, 11 steps) on 16 vCPUs (AMD EPYC), summing to 94 s.", "r²SCAN+rVV10 single point with band energies, 2 runs (54 atoms, 3×3×3 k-mesh): 15 s (bands at 40 k-points) and 32 s (bands at 92 k-points) on 16 vCPUs (AMD EPYC).", "Together these used 48 vCPU-minutes."]}}